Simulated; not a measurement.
{"formula": "BaCu3Si2", "space_group": "C2/m", "property": "optical response and colour of a metal", "method": {"name": "r²SCAN", "program": "dft", "known_error": "In our tests on 21 metals, its reflectance near 633 nm missed the measured one by 4 percentage points in the median, but by 19 to 28 in copper, TiN and AuAl₂, and in an earlier test by 38 in VN."}, "notes": ["The spectrum is that of independent particles, without local fields or spin–orbit coupling. The free electrons' damping isn't calculated, but taken as 0.1 eV. The transitions between bands are smeared by 0.1 eV, and their lifetimes, which would smooth peaks and dips, are left out.", "A reflectance is a flat surface's at normal incidence, and the colour is that of its mirror reflection in daylight. They and ε are means over polarisations. The film is free-standing and has that mean ε, and the sunlight is AM1.5G. The sphere is far smaller than the wavelength, and a value for a range is a mean over photon energy.", "r²SCAN puts the filled d bands of Cu too high, so any transitions from them begin too low, in a true metal by some tenths of an eV.", "The lowest plasmon is taken as the first energy at which ε₁ rises through zero with an ε₂ under 2, or under 5 if that zero is sharp. The strongest peak of energy loss can lie far higher. Over 8 eV ε₁ often grazes zero, so the plasmon can be many eV wide, and another zero could have counted. Its energy hasn't been tested against measurement."], "values": {"unscreened_plasma_energy_of_free_electrons_eV": 4.18, "least_unscreened_plasma_energy_over_polarisations_eV": 2.66, "polarisation_of_plasmon_and_onset": "in the direction in which the crystal conducts best", "lowest_plasmon_eV": 12.51, "interband_onset_eV": null, "reflectance_percent": {"450 nm": 44, "550 nm": 48, "633 nm": 51, "650 nm": 53}, "permittivity_at_633_nm": {"ε1": -2.2, "ε2": 14}, "interband_ε2": {"0.5 eV": 49, "0.75 eV": 29, "1 eV": 26, "1.25 eV": 20, "1.5 eV": 20, "2 eV": 13, "3 eV": 11, "5 eV": 7.2}, "plasmonic_quality_−ε1/ε2_at_633_nm": 0.16, "colour_CIELAB": {"L*": 75, "a*": 1, "b*": 4, "C*": 5}, "sunlight_absorbed_by_an_opaque_piece_percent": 43, "daylight_through_a_10_nm_film_percent": 34, "width_of_hyperbolic_range_eV": 0.0, "absorption_of_a_small_sphere_in_water_um2_per_um3": {"400 to 700 nm": 20, "700 to 1350 nm": 6.4}, "mean_interband_ε2_from_800_to_2500_nm": 27}, "structure": {"cell": {"a": 15.539, "b": 4.059, "c": 7.306, "beta": 111.98}, "sites": [["Ba", "4i", 0.1587, 0, 0.0729], ["Cu", "4i", 0.0235, 0, 0.3548], ["Cu", "4i", 0.3125, 0, 0.5519], ["Cu", "4i", 0.4162, 0, 0.3657], ["Si", "4i", 0.1723, 0, 0.6186], ["Si", "4i", 0.4773, 0, 0.8076]], "relaxed_in": "r²SCAN", "starting_structure": "a calculated one from the Alexandria database"}, "ground_state": {"method": "r²SCAN", "program": "dft", "energy_above_hull_meV_per_atom": 66, "magnetic_order": "none"}, "notes_on_the_results": {"notes": ["The free electrons' plasma energy is 4.18 eV (5.8 along b, 3.4 perpendicular to the bc plane and 2.7 along c). The plasmon is given for light polarised in the direction in which the crystal conducts best. That polarisation's ε₁ first rises through zero at 2.79 eV, but with an ε₂ of 8.9 that is too damped to count as a plasmon. The lowest zero that is sharp, or has little loss, is the plasmon at 12.51 eV.", "For light polarised in the direction in which the crystal conducts best, the ε₂ of the transitions between bands is already over 1 at 0.3 eV, the lowest energy that is looked at, so no onset is given. A clear window, in which it stays under 1 just above the plasmon, is looked for only where the plasmon lies under 5 eV.", "At 633 nm, by axis, ε is −5.5 + 11i along b, −2.0 + 19i at 23° from c and 0.88 + 11i at 45° from a. Depending on the polarisation, the reflectance runs from 43 to 57%, a contrast of 14 points.", "The absorption of a small sphere of it in water has no strong, clear peak between 0.5 and 5 eV, but rises to 70 μm² per μm³ by 5 eV. The sphere's plasmon needs ε₁ near −3.5 and a small ε₂.", "From 1.89 eV to 3.25 eV, ε₁ is negative for one polarisation and positive for another, and that is the widest of several such stretches. But to count as hyperbolic it has to be larger in size than ε₂ in both, and no such range is 0.05 eV wide. Within that stretch it comes nearest at 2.20 eV, where ε is −3.9 + 10i along b and 4.0 + 11i at 51° from a."]}, "run_times": {"this_property": ["r²SCAN single point with independent-particle optics (12 atoms, 288 k-points, 144-point k-mesh for the optics, 150 bands, k·p interpolation between the k-points): 56 s on 16 vCPUs (AMD EPYC)."]}}